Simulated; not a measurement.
{"material": "amorphous Sn₆₅In₂₄Zn₁₁ oxide", "nominal_atomic_percent": {"In": 8.66, "O": 63.9, "Sn": 23.47, "Zn": 3.97}, "how_its_cells_were_made": "The learned potential PET-MAD-S 1.6 cooled 6 melts of about 99 atoms (starting temperature 3500 to 3900 K) at 76 to 260 K/ps, with its pressure corrected to DFT's, to 45% of their starting temperature, and then to 300 K in a few ps. VASP, in r²SCAN+rVV10 without spin, then relaxed each glass's atoms and volume at 0 K. Springs kept the hot anions from pairing. So fast a quench leaves more disorder than a real glass has, and the composition may really crystallise or unmix.", "cell": "Number 6 of 6. One cell's values scatter about the glass's.", "atoms_in_the_cell": {"In": 10, "O": 65, "Sn": 23, "Zn": 4}, "structure": {"method": "A learned potential's quench, last relaxed in r²SCAN+rVV10 by our DFT code.", "cubic_cell_side_angstrom": 10.913, "positions_angstrom": {"In": [[8.68, 10.23, 5.06], [8.23, 10.14, 8.49], [0.25, 10.39, 7.06], [2.56, 7.28, 9.77], [8.07, 2.04, 6.48], [1.12, 9.97, 3.85], [2.37, 6.92, 3.47], [0.1, 4.5, 2.67], [6.38, 7.84, 5.86], [4.06, 2.24, 4.98]], "O": [[7.82, 1.14, 4.64], [6.05, 8.5, 3.81], [6.32, 5.84, 5.4], [3.06, 5.4, 10.4], [8.63, 0.3, 10.24], [6.52, 6.15, 0.03], [0.95, 5.66, 4.86], [9.28, 6.76, 1.19], [5.76, 3.7, 8.88], [9.98, 8.94, 7.83], [0.75, 8.48, 5.61], [4.69, 8.83, 6.69], [8.77, 1.1, 1.72], [3.06, 9.05, 4.07], [4.71, 9.37, 1.64], [2.63, 2.44, 9.27], [4.01, 6.37, 2.28], [6.28, 6.66, 7.79], [10.63, 2.72, 3.57], [4.18, 10.6, 8.81], [9.48, 5.96, 3.68], [4.5, 1.06, 2.61], [9.83, 6.26, 6.99], [7.82, 3.99, 7.2], [7.23, 3.3, 2.77], [8.31, 8.13, 9.54], [5.99, 0.97, 0.24], [7.25, 8.55, 1.27], [1.01, 1.56, 7.22], [9.01, 5.47, 9.34], [1.96, 8.61, 0.41], [7.5, 3.18, 0.05], [10.76, 0.2, 4.97], [9.22, 0.33, 7.0], [2.32, 3.47, 5.52], [5.81, 3.35, 5.54], [3.3, 6.61, 5.36], [9.78, 3.98, 1.01], [0.38, 1.52, 10.82], [10.33, 9.35, 0.44], [8.59, 8.04, 5.03], [6.34, 9.62, 9.56], [6.81, 6.16, 2.64], [4.43, 3.37, 0.47], [2.34, 10.3, 6.56], [3.89, 4.81, 7.56], [6.81, 1.05, 7.94], [1.13, 0.06, 2.05], [4.6, 3.63, 3.11], [0.43, 6.89, 10.05], [2.29, 1.24, 4.14], [4.19, 1.55, 7.01], [0.54, 8.09, 3.04], [4.6, 7.93, 10.46], [5.16, 0.28, 5.05], [7.12, 9.65, 6.64], [1.94, 3.38, 1.96], [3.04, 0.42, 0.32], [1.34, 10.44, 9.01], [9.71, 2.79, 9.06], [1.32, 5.95, 1.83], [2.19, 7.15, 7.72], [9.96, 3.11, 6.1], [0.86, 4.5, 7.94], [8.97, 9.48, 2.96]], "Sn": [[4.77, 10.04, 3.53], [9.9, 7.25, 8.78], [5.49, 7.43, 1.54], [6.15, 4.6, 3.88], [8.31, 7.53, 2.93], [10.37, 6.98, 5.18], [3.9, 3.92, 9.47], [8.56, 10.12, 1.05], [5.39, 10.76, 7.06], [1.11, 10.51, 0.06], [9.39, 2.14, 0.07], [5.94, 4.71, 7.12], [4.76, 10.3, 10.72], [2.18, 5.23, 6.54], [2.81, 8.39, 6.24], [9.74, 4.32, 7.71], [2.51, 1.53, 2.06], [0.28, 7.56, 1.07], [5.76, 2.46, 1.61], [0.69, 2.2, 5.27], [2.69, 0.8, 8.08], [8.3, 5.14, 0.27], [6.4, 7.61, 9.5]], "Zn": [[0.74, 2.66, 9.05], [3.22, 4.74, 1.4], [6.6, 2.07, 9.55], [8.81, 2.13, 3.36]]}}, "density": {"method": "The volume that VASP's r²SCAN+rVV10 gave after the learned potential's quench.", "known_error": "It was 4% from the measured density (root mean square) in 45 oxide glasses and dense films.", "g_per_cm3": 6.62}, "thermal_conductivity": {"method": "Calculated by the harmonic theory of Allen and Feldman, in r²SCAN+rVV10 without spin, by our plane-wave PAW DFT code. That relaxed the cell's atoms again at its volume, to 0.003 eV/Å, and found its force constants by perturbation theory, at 500 eV and Γ. They were interpolated to 4×4×4 wavevectors, with the long-ranged forces of the Born charges. A mode's diffusivity sums its couplings to the others by the heat flux, and we gave that sum's delta function a Gaussian's standard deviation of 1 meV, which is four spacings of the lower half of the modes. The modes have Bose–Einstein statistics, and the structure is frozen at every temperature. Anharmonicity, the long free paths of sound waves, any electrons' heat and a film's interfaces are left out.", "known_error": "It usually reads low, and it failed its check on films. For about 55 bulk oxide glasses at room temperature, it gave a median 0.8 of the measured value, and 0.65 to 1.1 for eight in ten. About a quarter of those were measured as diffusivities, which we multiplied by our own heat capacities. For 19 oxide and nitride films the median was 0.8 too, but that range was 0.5 to 1.6, and it predicted the changes between one laboratory's films no better than assuming none. In–Zn and In–Ga–Zn oxides read 0.45 to 0.75, and no oxide of Hf or Zr could be checked. Other temperatures are nearly unchecked, and the cold values can be much lower still, as Si₃N₄'s was at 100 K.", "cautions": ["Some of these results are doubtful; see the notes after them."], "at_300_k_w_per_m_k": 0.836, "along_x_y_and_z_at_300_k_w_per_m_k": [0.788, 0.852, 0.867], "by_temperature_w_per_m_k": {"100 K": 0.45, "150 K": 0.602, "200 K": 0.709, "250 K": 0.783, "300 K": 0.836, "400 K": 0.901, "500 K": 0.936, "600 K": 0.957}, "notes_on_the_results": {"cautions": ["In this cell, the Bragg reflections are near or over our limit for a glass, so there may be some crystalline order."]}}, "dielectric_response": {"method": "Perturbation theory in r²SCAN+rVV10 by our DFT code, on a shifted 2×2×2 mesh, with the ions' part from the harmonic modes at Γ. One soft mode can dominate that part in a cell.", "known_error": "These weren't themselves checked against measurements. In 356 oxide cells both constants were a median 2% above those of a method in VASP, whose static constant erred by about 25% against measured oxides. That one was 1.6 to 1.8 times too high for five of nine films with much La or Zr, and only 0.4 to 0.6 of the four highest measured constants, those of Nb₂O₅, SrTa₂O₆, LaLuO₃ and a bismuth borate.", "electronic_dielectric_constant": 4.37, "static_dielectric_constant": 14.4, "mean_born_charges_e": {"In": 3.37, "O": -2.1, "Sn": 4.07, "Zn": 2.27}}, "notes_on_the_results": {"remarks": ["1 of the 6 melts showed Bragg peaks at first, and ended amorphous only when cooled again, faster."]}, "run_times": ["r²SCAN+rVV10 relaxation, perturbation theory with a field and Allen–Feldman sums in our DFT code (102 atoms): 629 s on 16 vCPUs (AMD EPYC)."]}